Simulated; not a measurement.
{"formula": "Sn(NH3)2F4", "space_group": "P2_1/c", "property": "spin–orbit splittings at the band edges", "method": {"name": "r²SCAN with spin–orbit coupling", "program": "dft", "known_error": "In our tests on 11 semiconductors with no atom heavier than tellurium, r²SCAN's split-off energies were typically 5% under the measured ones (in Carrier and Wei, arXiv:cond-mat/0403409), while its gaps are usually too narrow, and its spin splittings have had only one test against measurement (Sakano et al., arXiv:1205.3005)."}, "notes": ["The bands, and so the gap, were made self-consistent with spin–orbit coupling, with no atom moved.", "The crystal has an inversion, which with time reversal keeps every level twofold, so no band's spins are split.", "The remaining notes are on the crystal's structure and ground state.", "In a crystal of molecules, the gap in r²SCAN+rVV10 was typically 35 to 45% narrower than by G₀W₀ in our tests."], "structure": {"cell": {"a": 5.057, "b": 6.049, "c": 8.451, "beta": 114.73}, "sites": [["Sn", "2a", 0, 0, 0], ["N", "4e", 0.2699, 0.2111, 0.5653], ["H", "4e", 0.205, 0.1133, 0.4565], ["H", "4e", 0.2479, 0.1266, 0.6636], ["H", "4e", 0.4839, 0.2521, 0.1014], ["F", "4e", 0.0096, 0.5065, 0.7381], ["F", "4e", 0.3424, 0.6968, 0.5791]], "relaxed_in": "r²SCAN+rVV10", "starting_structure": "a calculated one from the Materials Project"}, "values": {"r²SCAN_gap_without_the_coupling_eV": 5.98, "r²SCAN_gap_with_the_coupling_eV": 5.98, "valence_top_at": "Γ", "conduction_bottom_at": "Γ", "valence_spin_splitting_meV": 0, "valence_spin_splitting_coefficient_α_eV_Å": 0, "conduction_spin_splitting_meV": 0, "conduction_spin_splitting_coefficient_α_eV_Å": 0}, "ground_state": {"method": "r²SCAN+rVV10", "program": "dft", "energy_above_hull_meV_per_atom": 0, "magnetic_order": "none"}, "notes_on_the_results": {"notes": ["Without the coupling, neither edge is a threefold level that lies clear of the other bands, so no split-off energy is given."]}, "run_times": {"this_property": ["r²SCAN single point (26 atoms, 40 k-points): 14 s on 4 vCPUs (AMD EPYC).", "r²SCAN single point (26 atoms, 144 k-points): 10 s on 16 vCPUs (AMD EPYC).", "r²SCAN single point with band energies (26 atoms, 40 k-points, bands at 98 k-points): 9 s on 16 vCPUs (AMD EPYC).", "r²SCAN single point with band energies (26 atoms, 40 k-points, bands at 15 k-points): 11 s on 4 vCPUs (AMD EPYC).", "r²SCAN+SOC single point with band energies (26 atoms, 40 k-points, with a search for the band edges over many further k-points): 13 s on 16 vCPUs (AMD EPYC).", "Together these used 10 vCPU-minutes."]}}